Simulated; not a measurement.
{"subject": "SnO₂ with Mo on 3.12% of the Sn sites (8.6×10²⁰ cm⁻³)", "series": ["Dopants on 3.12% of the Sn sites of SnO₂ (8.6×10²⁰ cm⁻³)", "Mo on Sn in SnO₂"], "host": {"name": "SnO₂", "space_group": "P4_2/mnm", "conventional_vectors_ang": {"a": [4.759, 0.0, 0.0], "b": [0.0, 4.759, 0.0], "c": [0.0, 0.0, 3.201]}, "about": "Its lattice was relaxed beforehand in our DFT code, with r²SCAN.", "conduction_edge_at": "Γ", "valence_edge_at": "Γ"}, "cell": {"about": "One neutral dopant in a periodic cell with the undoped lattice, so the dopants form an ordered array, all of them substitutional, with no pairs, clusters or compensating defects. It doesn't show whether so much can be dissolved, or how much of it would be active in a real sample. In particular, one neutral dopant can't form a negative DX centre by taking another's electron.", "formula": "Sn31O64Mo", "nearest_dopants_apart_ang": 11.5, "vectors_ang": [[9.519, 0.0, 6.402], [0.0, 9.519, 6.402], [-9.519, 0.0, 6.402]]}, "structure": {"method": "r²SCAN in VASP 6.6.1 (our patched build), on a k-mesh of 3×3×3, through Γ, with our own optimiser. PBEsol first relaxed 6 starts with no symmetry in a cell of 72 atoms: the dopant on its site, with its neighbours moved out or in, with a bond broken in either of two ways, and shaken. r²SCAN then relaxed the lowest few there, each with the symmetry that it nearly had, and the best once more with no symmetry and a bond stretched. That search was repeated in a cell of 48 atoms, where free electrons cost more, and its best form, if new, was tried too. The lowest, and up to five others that might be lower at this concentration, were then relaxed in this cell. A form with less symmetry is taken only if it's lower by about 0.03 eV. In r²SCAN, a dopant whose valence differs from the replaced atom's began with a moment, and unless one is given lost it, or was lower without it. A hybrid's own relaxation, which wasn't run, might trap a carrier that this leaves free.", "known_error": "The search can miss a lower form for a dopant with two or more spare electrons. ", "site": "Sn site, beside 6 O", "point_group": "mmm", "keeps_the_site's_symmetry": true, "dopant's_move_ang": 0.0, "bonds_ang": ["O 2.005", "O 2.005", "O 2.044", "O 2.044", "O 2.044", "O 2.044"], "moment_bohr_magnetons": 1.93, "the_replaced_atom's_bonds_ang": ["O 2.058", "O 2.058", "O 2.067", "O 2.067", "O 2.067", "O 2.067"], "atoms_near_the_dopant_ang": ["Mo 0.000 0.000 0.000", "O 1.418 1.418 0.000", "O -1.418 -1.418 0.000", "O 0.916 -0.916 -1.581", "O 0.916 -0.916 1.581", "O -0.916 0.916 -1.581", "O -0.916 0.916 1.581", "Sn 0.000 0.000 3.198", "Sn 0.000 0.000 -3.198", "O 1.462 -3.310 0.000", "O 3.310 -1.461 0.000", "O -3.310 1.461 0.000", "O -1.461 3.310 0.000", "Sn 2.374 2.374 1.602", "Sn -2.374 -2.374 1.602", "Sn 2.374 2.374 -1.602", "Sn -2.374 -2.374 -1.602", "Sn 2.376 -2.376 -1.599", "Sn 2.376 -2.376 1.599", "Sn -2.376 2.376 -1.599", "Sn -2.376 2.376 1.599", "O 1.455 1.455 3.201", "O -1.455 -1.455 3.201", "O 1.455 1.455 -3.201", "O -1.455 -1.455 -3.201"]}, "lattice_strain": {"method": "r²SCAN in VASP 6.6.1 (our patched build): the doped cell's stress, less the undoped cell's and corrected for the plane waves' cutoff and the forces left on its atoms, over the host's stiffness. This is the strain that would free the cell, to first order, averaged over the dopant's orientations. It includes the free carriers' own effect. The bands below are at the undoped lattice, and the gap's further change is the undoped host's under this strain, in r²SCAN.", "known_error": "Against measured lattices, for 17 dopants in Si, Ge, diamond, GaAs, GaSb and two oxides, the median error in the strain over the dopants' density was 0.25 Å³, or 9%, with every sign right, which passed our check. In those oxides, Nb's in SrTiO₃ was 1% too large, and Sn's in In₂O₃ 37% too small. It has no layered host. ", "by_axis_percent": {"across c": -0.064, "along c": 0.035}, "gap's_further_change_eV": 0.008}, "bands": {"method": "Each method is a self-consistent run in VASP 6.6.1 (our patched build) on the structure above, with a Gaussian smearing of 0.08 eV and no spin–orbit coupling. Our own script unfolds its orbitals by projecting them on the host's Bloch states. A doped cell's band edge is where most of the weight of the host's edge state has gone, so the dopant's own states may lie in the gap beyond it. Where the dopant splits degenerate states, an edge or valley is the mean of those that fold onto one k-point of the cell. Changes are from the same cell with no dopant, and an edge's own shift is against the mean potential at the cores of the host's atoms beyond the dopant's neighbours. A share on an atom is that of the weight within all the atoms' spheres. Carriers count as free where over half of their orbital (or 35%, if that gives a whole number of them) lies on the host's few states nearest the edge, or nearly all on its nearest dozen, and the edge itself holds some. Two filled orbitals that share one such state evenly count as one. The plane waves reach 430 eV, with the PAW files Mo_sv, O_GW and Sn_d. The undoped host's Fermi surface for that many carriers comes from fine k-meshes of its primitive cell, in the same method, at 0 K, and gives the rigid bands' values. The unfolded band's shift and slope at one pair of k-points then give the values with the dopant, and those with the same carriers in a uniform background in its place. Those points lie away from the array's Bragg planes, on HSE06's surface for the nearest of 0.5, 1, 2 or 3 carriers in the cell. An ordered array also slows an orbital just by mixing in the host's states that it folds nearby, as a random alloy wouldn't. So the slope is divided by that which the same mixture of up to 14 of the nearest would have in the rigid bands. The Fermi level and the edges keep the array's repulsion between those states, except among nearly level ones, whose mean is taken. The optical mass is ne²/ε₀ωp², with ωp unscreened, so a measured plasma edge lies lower by about √ε∞. It has no enhancement by phonons. None of these functionals has the carriers' dynamical screening, which narrows a real doped crystal's gap, and only the hybrid has part of their exchange. The absorption edge is the lowest vertical transition that the carriers don't block, whether or not it's allowed, with no excitons or band tails. The band that holds no carriers is taken to shift as its edge does. The array folds host states near the conduction edge onto each other, and the dopant's self-consistent potential mixes them. The scattering potential is the root-mean-square matrix element between those that first become nearly level, about 1.28 eV from the edge and 0.66 Å⁻¹ apart, times the cell's volume. Where a second band is nearly level at the same wavevector, the mean includes the element with it too, which may be zero by symmetry. In the Born approximation the rate of scattering between them goes as its square. It isn't a mobility, and says nothing of scattering between other states. It's left out where the dopant mixes them strongly with further levels. Levels are from the doped cell's valence edge, and their ranges are over the k-points that were run. The dopant's own are the states with over a quarter of their weight on it, within the energies that were looked at.", "known_error": "The masses missed our check against measured plasma energies: for 10 pairs of host and dopant, HSE06's median error was 32%, and the meta-GGAs' 19 to 34%. In HSE06, Mo in In₂O₃ got no mass, and counts as a miss. P in Ge was within 1%, Sn in In₂O₃ about 10% too light, C in GaAs 45% too heavy, and Nb in SrTiO₃ 65% too light. Two labs' masses for Al in ZnO themselves differ by a factor of 1.8. The rise of the absorption edge, or of the Fermi level over the valence edge, missed our check: for 10 donors in oxides and GaN, HSE06's was always above the measured one, by a median of 0.24 eV, or 82%, and the meta-GGAs' by 0.23 to 0.29 eV. It had the right order in 39 of the 41 pairs of one lab's samples that differ by over 0.05 eV. The gap's narrowing by carriers missed our check: for Si in β-Ga₂O₃ and Zn in GaAs, HSE06 gave only about 12% of that inferred from measurements, and the meta-GGAs about 5%. Which of a dopant's carriers are bound, and its own levels, weren't checked against measurements, and one dopant in a cell can't be a mixture of charge states. Mo on 6.25% of In₂O₃'s In sites has no free electrons here in HSE06, though measured Mo-doped films have 2 to 5×10²⁰ cm⁻³. In our tests on F in ZnO and Al in Si, a cutoff of 620 eV with finer grids moved the meta-GGAs' change of gap, Fermi level and mass by at most 1%. For Al in 54 atoms of Si, a finer k-mesh moved HSE06's by 3%, 1% and under 1%. The array's shape matters. For 147 dopants in two shapes of cell, scaled to one concentration, r²SCAN's change of gap differed by a median of 0.012 eV (28% of it), and for one in ten by over 0.04 eV, or more than its own size. Between two shapes of cell, for 120 donors and acceptors in r²SCAN, the dopant's effect on the Fermi level differed by a median of 0.006 eV (2% of its depth), and for one in ten by over 0.04 eV (9%). Its effect on the mass differed by under 4% of the mass for nine in ten. ", "r²SCAN, a meta-GGA": {"k_mesh": "3×3×3, through Γ", "spin": "It was started with a moment, and the array's moments are all parallel. An edge's level is the two spins' mean.", "outcome": "States that aren't host-like lie at the Fermi level and pin it, so each dopant gives about 0.1 free electrons to the host's conduction band, or 8.6×10¹⁹ cm⁻³. That is our estimate of what the band holds once it has one Fermi level with those states, whose own levels are held fixed. The run's coarse k-mesh counts 0.07. It's more sensitive still to the dopant's bonds, which are r²SCAN's in every method. ", "moment_bohr_magnetons": {"cell": 1.93, "in_the_dopant's_sphere": 1.62, "in_its_neighbours'": 0.01}, "undoped_gap_eV": 1.787, "gap_change_eV": 0.111, "conduction_edge": {"shift_eV": 0.107, "weight_kept_percent": 96, "on_the_dopant_percent": 0.7, "minority_spin_over_majority_eV": 0.008}, "valence_edge": {"shift_eV": -0.004, "weight_kept_percent": 100, "on_the_dopant_percent": 0.0, "minority_spin_over_majority_eV": 0.004}, "free_electrons": {"with_the_dopant": {"fermi_level_above_the_conduction_edge_eV": 0.285, "fermi_level_above_the_valence_edge_eV": 2.183, "absorption_edge's_rise_eV": 0.43}, "undoped_with_rigid_bands": {"fermi_level_above_the_conduction_edge_eV": 0.299, "absorption_edge's_rise_eV": 0.335, "optical_mass_in_electron_masses": 0.258, "optical_mass_by_axis": {"across c": 0.276, "along c": 0.228}, "unscreened_plasma_energy_eV": 0.679, "states_at_the_fermi_level_per_eV_cm3": 4.7e+20}, "rigid_bands'_change_with_spin_orbit_coupling": {"fermi_level's_depth_eV": 0.0, "optical_mass_percent": 0}}, "conduction_band_at_the_level_that_one_electron_for_each_dopant_would_reach": {"slope_over_the_undoped_band's": 0.97, "with_only_the_seven_nearest_put_down_to_the_array": 0.97, "with_the_array's_own_slowing": 0.95, "weight_kept_percent": 97, "on_the_dopant_percent": 0.6, "mostly_in_its_shell": "d", "on_the_replaced_atom_when_undoped_percent": 1.7}, "scattering_potential_for_electrons_eV_ang3": 78.0, "impurity_bands_in_the_gap": [{"spin": "majority", "mean_eV": 1.27, "range_eV": [1.26, 1.27], "filled_percent": 100, "on_the_dopant_percent": 76, "on_its_neighbours_percent": 8, "can_hold_electrons": 1}], "dopant's_own_levels": [{"shell": "d", "lies": "in the gap", "spin": "majority", "mean_eV": 1.27, "range_eV": [1.26, 1.27], "filled_percent": 100, "on_the_dopant_percent": 76}, {"shell": "d", "lies": "in the conduction band", "spin": "majority", "mean_eV": 2.16, "range_eV": [2.15, 2.18], "filled_percent": 92, "on_the_dopant_percent": 71}, {"shell": "d", "lies": "in the conduction band", "spin": "majority", "mean_eV": 2.86, "range_eV": [2.85, 2.87], "filled_percent": 0, "on_the_dopant_percent": 77}, {"shell": "d", "lies": "in the conduction band", "spin": "minority", "mean_eV": 3.71, "range_eV": [3.58, 3.87], "filled_percent": 0, "on_the_dopant_percent": 67}, {"shell": "d", "lies": "in the conduction band", "spin": "minority", "mean_eV": 4.27, "range_eV": [4.2, 4.36], "filled_percent": 0, "on_the_dopant_percent": 65}], "energies_looked_at_eV": [-1.2, 5.4], "notes": ["The sampled k-points lie too far beyond this Fermi surface to give a mass with the dopant."]}, "TASK, a meta-GGA made for band gaps": {"k_mesh": "3×3×3, through Γ", "spin": "It was started with a moment, and the array's moments are all parallel. An edge's level is the two spins' mean.", "outcome": "It gives no free carriers.", "moment_bohr_magnetons": {"cell": 2.0, "in_the_dopant's_sphere": 1.8, "in_its_neighbours'": -0.12}, "undoped_gap_eV": 2.652, "gap_change_eV": 0.104, "conduction_edge": {"shift_eV": 0.106, "weight_kept_percent": 97, "on_the_dopant_percent": 0.5, "minority_spin_over_majority_eV": 0.018}, "valence_edge": {"shift_eV": 0.003, "weight_kept_percent": 100, "on_the_dopant_percent": 0.0, "minority_spin_over_majority_eV": -0.002}, "gap_between_the_cell's_filled_and_empty_bands_at_the_k_points_run_eV": 0.213, "conduction_band_at_the_level_that_one_electron_for_each_dopant_would_reach": {"slope_over_the_undoped_band's": 0.97, "with_only_the_seven_nearest_put_down_to_the_array": 0.97, "with_the_array's_own_slowing": 0.95, "weight_kept_percent": 96, "on_the_dopant_percent": 0.6, "mostly_in_its_shell": "d", "on_the_replaced_atom_when_undoped_percent": 1.7}, "scattering_potential_for_electrons_eV_ang3": 81.0, "impurity_bands_in_the_gap": [{"spin": "majority", "mean_eV": 1.62, "range_eV": [1.61, 1.62], "filled_percent": 100, "on_the_dopant_percent": 77, "on_its_neighbours_percent": 8, "can_hold_electrons": 1}, {"spin": "majority", "mean_eV": 2.52, "range_eV": [2.51, 2.53], "filled_percent": 100, "on_the_dopant_percent": 72, "on_its_neighbours_percent": 19, "can_hold_electrons": 1}], "dopant's_own_levels": [{"shell": "d", "lies": "in the gap", "spin": "majority", "mean_eV": 1.62, "range_eV": [1.61, 1.62], "filled_percent": 100, "on_the_dopant_percent": 77}, {"shell": "d", "lies": "in the gap", "spin": "majority", "mean_eV": 2.52, "range_eV": [2.51, 2.53], "filled_percent": 100, "on_the_dopant_percent": 72}, {"shell": "d", "lies": "in the conduction band", "spin": "majority", "mean_eV": 3.05, "range_eV": [3.04, 3.05], "filled_percent": 0, "on_the_dopant_percent": 77}, {"shell": "d", "lies": "in the conduction band", "spin": "minority", "mean_eV": 4.61, "range_eV": [4.43, 4.72], "filled_percent": 0, "on_the_dopant_percent": 72}, {"shell": "d", "lies": "in the conduction band", "spin": "minority", "mean_eV": 5.09, "range_eV": [5.01, 5.31], "filled_percent": 0, "on_the_dopant_percent": 65}], "energies_looked_at_eV": [-1.2, 6.3], "notes": ["The cell's own gap is narrower than that between these edges, since other states lie between them."]}, "LAK, a meta-GGA made for gaps and bonding": {"k_mesh": "3×3×3, through Γ", "spin": "It was started with a moment, and the array's moments are all parallel. An edge's level is the two spins' mean.", "outcome": "It gives no free carriers.", "moment_bohr_magnetons": {"cell": 1.98, "in_the_dopant's_sphere": 1.69, "in_its_neighbours'": 0.02}, "undoped_gap_eV": 2.192, "gap_change_eV": 0.103, "conduction_edge": {"shift_eV": 0.106, "weight_kept_percent": 97, "on_the_dopant_percent": 0.6, "minority_spin_over_majority_eV": 0.008}, "valence_edge": {"shift_eV": 0.003, "weight_kept_percent": 100, "on_the_dopant_percent": 0.0, "minority_spin_over_majority_eV": 0.005}, "gap_between_the_cell's_filled_and_empty_bands_at_the_k_points_run_eV": 0.138, "conduction_band_at_the_level_that_one_electron_for_each_dopant_would_reach": {"slope_over_the_undoped_band's": 0.98, "with_only_the_seven_nearest_put_down_to_the_array": 0.97, "with_the_array's_own_slowing": 0.95, "weight_kept_percent": 97, "on_the_dopant_percent": 0.5, "on_the_replaced_atom_when_undoped_percent": 1.8}, "scattering_potential_for_electrons_eV_ang3": 76.0, "impurity_bands_in_the_gap": [{"spin": "majority", "mean_eV": 1.26, "range_eV": [1.25, 1.26], "filled_percent": 100, "on_the_dopant_percent": 76, "on_its_neighbours_percent": 9, "can_hold_electrons": 1}, {"spin": "majority", "mean_eV": 2.14, "range_eV": [2.13, 2.15], "filled_percent": 98, "on_the_dopant_percent": 71, "on_its_neighbours_percent": 19, "can_hold_electrons": 1}], "dopant's_own_levels": [{"shell": "d", "lies": "in the gap", "spin": "majority", "mean_eV": 1.26, "range_eV": [1.25, 1.26], "filled_percent": 100, "on_the_dopant_percent": 76}, {"shell": "d", "lies": "in the gap", "spin": "majority", "mean_eV": 2.14, "range_eV": [2.13, 2.15], "filled_percent": 98, "on_the_dopant_percent": 71}, {"shell": "d", "lies": "in the conduction band", "spin": "majority", "mean_eV": 2.99, "range_eV": [2.98, 3.0], "filled_percent": 0, "on_the_dopant_percent": 78}, {"shell": "d", "lies": "in the conduction band", "spin": "minority", "mean_eV": 4.05, "range_eV": [3.94, 4.22], "filled_percent": 0, "on_the_dopant_percent": 68}, {"shell": "d", "lies": "in the conduction band", "spin": "minority", "mean_eV": 4.67, "range_eV": [4.6, 4.75], "filled_percent": 0, "on_the_dopant_percent": 66}], "energies_looked_at_eV": [-1.2, 5.8], "notes": ["The cell's own gap is narrower than that between these edges, since other states lie between them."]}, "no_result": {"HSE06": "It wasn't run in this cell."}, "agreement": "The methods disagree on the number of free carriers. At the undoped lattice the gap widens in r²SCAN, TASK and LAK."}, "run_times": ["PBEsol relaxation of a doped cell in VASP, 6 runs (72 atoms): 335 to 1,190 s each on 16 vCPUs (AMD EPYC, Intel Xeon).", "r²SCAN relaxation of a doped cell in VASP, 9 runs (48 to 96 atoms): 1,147 to 6,977 s each on 32 vCPUs (AMD EPYC, Intel Xeon).", "PBEsol relaxation of a doped cell in VASP, 6 runs (48 atoms): 335 to 655 s each on 8 vCPUs (AMD EPYC, Intel Xeon).", "r²SCAN bands of the doped cell in VASP (96 atoms): 2,175 s on 32 vCPUs (AMD EPYC).", "r²SCAN bands of the undoped cell in VASP (96 atoms): 685 s on 32 vCPUs (AMD EPYC).", "TASK bands of the doped cell in VASP (96 atoms): 2,986 s on 32 vCPUs (AMD EPYC).", "TASK bands of the undoped cell in VASP (96 atoms): 937 s on 32 vCPUs (AMD EPYC).", "LAK bands of the doped cell in VASP (96 atoms): 1,346 s on 32 vCPUs (AMD EPYC).", "LAK bands of the undoped cell in VASP (96 atoms): 694 s on 32 vCPUs (AMD EPYC).", "r²SCAN stress of the doped cell in VASP (96 atoms): 1,871 s on 32 vCPUs (Intel Xeon).", "r²SCAN stress of the undoped cell in VASP (96 atoms): 1,261 s on 32 vCPUs (AMD EPYC)."]}